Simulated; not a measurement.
{"formula": "GaTeCl", "space_group": "Pnnm", "property": "Seebeck coefficient against doping and temperature", "of": {"carriers": "holes"}, "method": {"name": "Boltzmann equation at a constant relaxation time, on HSE06's bands with spin–orbit coupling, as our own script fitted them to its levels and r²SCAN's", "program": "The DFT code and BoltzTraP2 26.3.1", "known_error": "In our only tests with gaps over 1 eV in r²SCAN, on three oxides and TiCoSb, whose gaps reach 2.2 eV, it fell short of all 14 measured coefficients, typically by a third. Our checks add no k-points between the lines that a note describes, so a value can occasionally be off by several times what they show, above all where many bands cross near an edge, as in a supercell."}, "notes": ["Each mass is that of one parabolic band with as many holes and the same conductivity or Seebeck coefficient.", "The values without an axis are for grains of all orientations side by side.", "While one sign of carrier conducts, the coefficient depends on how the relaxation time changes with energy, and not on its length. The second set of values has scattering in proportion to the density of states, which in doped crystals missed measurements by more, nearly always falling short, and sometimes had the wrong sign.", "The highest power factor is sought among the dopings of 10¹⁷ to 10²¹ per cm³ that give the coefficient the carriers' own sign, and leave the Fermi level within 0.5 eV of the gap.", "Doping only moves the Fermi level in the static crystal's bands, which is crude at 10²¹ per cm³. Phonon drag and polarons are left out, and whether the crystal can be so doped or so heated isn't calculated.", "The remaining notes are on the crystal's structure and ground state.", "The gap in r²SCAN+rVV10 is typically 20 to 30% too narrow, by our tests.", "With spin–orbit coupling a gap in r²SCAN+rVV10 is usually too narrow, so it needn't be nearer the real one than the gap without."], "caution": "The crystal's structure or ground state is in some doubt; see the notes after the results.", "values": {"net_doping_per_cm3": [1e+18, 1e+19, 1e+20, 1e+21], "seebeck_coefficient_microvolt_per_K": {"300 K": [442, 251, 99, 35], "600 K": [549, 353, 174, 67], "900 K": [617, 420, 233, 97]}, "seebeck_coefficient_with_scattering_by_density_of_states_microvolt_per_K": {"300 K": [373, 184, 54, 6], "600 K": [474, 278, 104, 9], "900 K": [535, 338, 151, 22]}, "seebeck_coefficient_by_axis_microvolt_per_K": {"a": {"300 K": [452, 261, 108, 42], "600 K": [567, 371, 192, 80], "900 K": [640, 442, 255, 109]}, "b": {"300 K": [408, 216, 58, 67], "600 K": [520, 325, 165, 106], "900 K": [623, 427, 253, 132]}, "c": {"300 K": [445, 254, 101, 24], "600 K": [547, 351, 169, 54], "900 K": [608, 411, 222, 84]}}, "conductivity_over_relaxation_time_1e18_per_ohm_m_s": {"300 K": [0.047, 0.45, 3.8, 20], "600 K": [0.037, 0.36, 3.2, 19], "900 K": [0.029, 0.29, 2.7, 18]}, "conductivity_over_relaxation_time_by_axis_1e18_per_ohm_m_s": {"a": {"300 K": [0.027, 0.27, 2.4, 18], "600 K": [0.024, 0.24, 2.2, 17], "900 K": [0.021, 0.21, 2.0, 16]}, "b": {"300 K": [0.018, 0.16, 0.9, 6.6], "600 K": [0.01, 0.1, 0.76, 6.5], "900 K": [0.0079, 0.078, 0.7, 6.3]}, "c": {"300 K": [0.095, 0.93, 7.9, 35], "600 K": [0.076, 0.75, 6.7, 34], "900 K": [0.059, 0.59, 5.4, 32]}}, "fermi_level_below_the_valence_band_top_eV": {"300 K": [-0.07, 0.0, 0.1, 0.32], "600 K": [-0.2, -0.08, 0.06, 0.31], "900 K": [-0.36, -0.18, 0.01, 0.28]}, "conductivity_mass_in_electron_masses": {"300 K": [0.6, 0.62, 0.75, 1.4], "600 K": [0.77, 0.78, 0.87, 1.5], "900 K": [0.96, 0.96, 1.0, 1.5]}, "seebeck_mass_in_electron_masses": {"300 K": [0.67, 0.68, 0.77, 1.2], "600 K": [0.77, 0.77, 0.82, 1.2], "900 K": [0.87, 0.87, 0.91, 1.2]}, "highest_power_factor_over_relaxation_time_1e10_W_per_m_K2_s": {"300 K": 3.9, "600 K": 10, "900 K": 18}, "doping_at_that_power_factor_per_cm3": {"300 K": 5e+19, "600 K": 2e+20, "900 K": 5e+20}, "seebeck_coefficient_at_that_power_factor_microvolt_per_K": {"300 K": 133, "600 K": 142, "900 K": 133}, "gap_of_these_bands_eV": 2.86}, "structure": {"cell": {"a": 5.847, "b": 14.401, "c": 4.086}, "sites": [["Ga", "4g", 0.0168, 0.1875, 0], ["Te", "4g", 0.2417, 0.3455, 0], ["Cl", "4g", 0.2622, 0.0727, 0]], "relaxed_in": "r²SCAN+rVV10", "starting_structure": "a measured one from the Crystallography Open Database"}, "ground_state": {"method": "r²SCAN+rVV10", "program": "dft", "energy_above_hull_meV_per_atom": 0, "magnetic_order": "none"}, "notes_on_the_results": {"notes": ["The bands are r²SCAN's, corrected by a fit to HSE06's own levels at 36 k-points. Near the edges the fit misses a point that is left out of it by about 2 meV, on average.", "The bands have a gap of 2.86 eV, against a gap of 2.39 eV in r²SCAN with spin–orbit coupling.", "The sums count the calculated bands' states within 1.2 eV of the band edges, with BoltzTraP2's limit on the Fermi function's argument (fd._FD_XMAX) set to 60. For the second set, our script finds the mean squared velocity at each energy in bins of 0.005 meV, on up to eight randomly shifted k-meshes.", "BoltzTraP2 interpolated the bands from 941 k-points that symmetry leaves distinct, and misses further points near the edges by about 1 meV. The crystal's lattice planes lie up to 14.4 Å apart, so each k-point near a band edge was put on a line of 16 across the zone, at right angles to those planes. As a check, the sums were repeated with lines of half as many, and with a Fourier series that is smoother from one line to the next, each time with other random shifts. That changes the given tables of Seebeck coefficients and conductivities by 2% or less, with a coefficient's size taken as at least 86 μV/K and at most 500.", "The remaining notes are on the crystal's structure and ground state.", "Learned potentials relaxed some other structures of this formula and put them higher, and DFT didn't calculate them, so one may still be lower."]}, "run_times": {"this_property": ["r²SCAN single point, 2 runs (12 atoms): 10 s (24 k-points) and 18 s (112 k-points) on 4 vCPUs (AMD EPYC).", "r²SCAN single point with band energies (12 atoms, 24 k-points, bands at 58 k-points): 9 s on 16 vCPUs (AMD EPYC).", "r²SCAN single point with band energies, 2 runs (12 atoms, 24 k-points): 8 s (bands at 7 k-points) and 17 s (bands at 27 k-points) on 4 vCPUs (AMD EPYC).", "r²SCAN+SOC single point with band energies, 7 runs (12 atoms, 24 k-points): from 10 s (bands at 7 k-points) to 33 s (bands at 72 k-points) on 16 vCPUs, summing to 2.5 min.", "Gaussian-process model of a hybrid's correction to the bands, 3 runs: 2 s each on 4 vCPUs (Intel Xeon), summing to 6 s.", "HSE06+SOC single point with band energies, 2 runs (12 atoms, 12 k-points, light settings): 2.4 min (bands at 12 k-points) and 2.5 min (bands at 18 k-points) on 16 vCPUs.", "r²SCAN+SOC single point with band energies, 7 runs (12 atoms, 24 k-points): from 48 s (bands at 93 k-points) to 1.7 min (bands at 92 k-points) on 16 vCPUs (Intel Xeon), summing to 8.4 min.", "BoltzTraP2, band interpolation and Boltzmann transport, 3 runs (12 atoms, 12 bands): from 36 s to 68 s (both of those: 941 irreducible k-points) on 4 vCPUs (AMD EPYC), summing to 2.5 min.", "Together these used 4.5 vCPU-hours."]}}